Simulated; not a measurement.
{"material": "amorphous Hf₀.₉Ga₀.₁O₁.₄₂N₀.₃₅ on GaP", "family": "amorphous insulators on silicon, germanium and other cubic channels", "design": {"channel": "GaP", "host": "Hf", "guest": "Ga", "share": 0.1, "nitrogen": 0.2}, "what": "one periodic stack of amorphous Hf₀.₉Ga₀.₁O₁.₄₂N₀.₃₅ and GaP(001), with two interfaces", "formula": "Ga52Hf39N18O69P40", "method": "A stack is periodic, with two abrupt interfaces on GaP(001), and has no native oxide, interlayer, hydrogen or fixed charge. Both of the channel's faces end in Ga. The insulator has just enough extra anions to take the electrons of the faces' cut bonds. The insulator was melted and quenched between the faces by the learned potential PET-MAD, with every mass set to 25 u, under restraints that keep the channel whole, its back bonds free of anions, the anions apart and the film unpolarised. Then r²SCAN relaxed it for up to about eight steps at one k-point, with the channel's inner planes held, and lined up the two sides by the potentials at their atoms. The insulator's edges are medians over 6 cells of the glass alone, which PET-MAD quenched and r²SCAN relaxed. They are from PBE0 with 1/ε∞ of exact exchange, in one snapshot of PET-MAD's zero-point and 300 K vibrations. The channel's edges are HSE06's at r²SCAN's lattice, with the valence edge raised as spin–orbit coupling raises r²SCAN's. The code is our DFT code, but for the channel's lattice and spin–orbit shift and the glass's ε∞, which are VASP's.", "check_against_measurements": {"summary": "This method failed its check, against internal photoemission from one group on 12 channels and photoemission from seven groups on silicon. Between channels, a change in the insulator's conduction edge over the channel's valence edge was 0.68 eV off (root mean square), where 0.5 was allowed and predicting no change gives 0.70. A change of insulator was 0.69 eV off for electrons, against 0.64, and 0.87 for holes, against 0.92. Without silica, both were about twice as far off as predicting no change. Against internal photoemission, the conduction edges of insulators other than silica lay 0.5 eV too low on silicon, on average, and 0.5 eV too high on germanium. Barriers for holes were 0.7 eV too high on average, and Al₂O₃'s and HfO₂'s on silicon 0.9 to 2.3 eV too high. Nine of the alloy channels weren't compared, SiGe among them. The channel's gap, which the barrier for electrons subtracts, is unchecked, as are the density, the permittivity and the bonds.", "properties": {}}, "caveats": ["The potential feels no long-range field, and it sets where the ions near the interface end up, and so the interface's dipole. Melting eight pairs again in r²SCAN moved their mean barriers by up to 0.7 eV, and the standard errors leave that out.", "A stack has a gap if r²SCAN gives it over 0.3 eV at its one k-point. The others are averaged in, and the mean is unsound if they are the majority.", "By our own rule, a cell is partly crystallised if its cations' strongest Bragg peak is over half a perfect crystal's. Glassy ones have 0.15 to 0.4 of it, and some lie between.", "The hybrid's gaps of these glasses can miss those of real films by about 2 eV either way. Silica's is 9.9 eV against a measured 8.9 (Afanas'ev and Stesmans, 2000)."], "this_stack": {"electron_barrier_ev": 0.8, "hole_barrier_ev": 1.703, "r2scan_gap_at_one_k_point_ev": 2.147}, "mean_of_all_stacks": {"electron_barrier_ev": 0.871, "hole_barrier_ev": 1.639, "percent_with_a_gap": 100.0}, "partly_crystallised": false, "strongest_bragg_peak_of_the_cations": 0.186, "mean_atom_of_the_channel_faces": {"bonds_to_insulator_anions": 2.0, "bonds_to_insulator_cations": 0.062, "bonds_along_the_face": 0.0, "share_with_under_four_bonds": 0.062}, "largest_force_left_ev_angstrom": 0.158, "quench_ps": 13.8, "structure_from_learned_potential": {"lattice_angstrom": [[10.9, 0.0, 0.0], [0.0, 10.9, 0.0], [0.0, 0.0, 29.788]], "sites_fractional": [["Ga", 0.025, 0.0097, 0.457], ["Ga", 0.2249, 0.2582, 0.4641], ["Ga", 0.0118, 0.5043, 0.4542], ["Ga", 0.1875, 0.7789, 0.4692], ["Ga", 0.5128, 0.0014, 0.4631], ["Ga", 0.737, 0.2348, 0.4505], ["Ga", 0.5199, 0.5443, 0.4563], ["Ga", 0.7333, 0.731, 0.4707], ["P", 0.1221, 0.3711, 0.408], ["P", 0.37, 0.127, 0.4209], ["P", 0.129, 0.8836, 0.4054], ["P", 0.3655, 0.6336, 0.4143], ["P", 0.6195, 0.3822, 0.4148], ["P", 0.8762, 0.1155, 0.4119], ["P", 0.6284, 0.8685, 0.4168], ["P", 0.8651, 0.6237, 0.4165], ["Ga", 0.9968, 0.2468, 0.365], ["Ga", 0.2605, 0.0085, 0.3657], ["Ga", 0.995, 0.7476, 0.3669], ["Ga", 0.2552, 0.5015, 0.3667], ["Ga", 0.493, 0.2497, 0.3691], ["Ga", 0.7463, 0.9923, 0.3669], ["Ga", 0.498, 0.7475, 0.3682], ["Ga", 0.7502, 0.5012, 0.3665], ["P", 0.125, 0.125, 0.3202], ["P", 0.375, 0.375, 0.3202], ["P", 0.125, 0.625, 0.3202], ["P", 0.375, 0.875, 0.3202], ["P", 0.625, 0.125, 0.3202], ["P", 0.875, 0.375, 0.3202], ["P", 0.625, 0.625, 0.3202], ["P", 0.875, 0.875, 0.3202], ["Ga", 0.0, 0.0, 0.2744], ["Ga", 0.25, 0.25, 0.2744], ["Ga", 0.0, 0.5, 0.2744], ["Ga", 0.25, 0.75, 0.2744], ["Ga", 0.5, 0.0, 0.2744], ["Ga", 0.75, 0.25, 0.2744], ["Ga", 0.5, 0.5, 0.2744], ["Ga", 0.75, 0.75, 0.2744], ["P", 0.125, 0.375, 0.2287], ["P", 0.375, 0.125, 0.2287], ["P", 0.125, 0.875, 0.2287], ["P", 0.375, 0.625, 0.2287], ["P", 0.625, 0.375, 0.2287], ["P", 0.875, 0.125, 0.2287], ["P", 0.625, 0.875, 0.2287], ["P", 0.875, 0.625, 0.2287], ["Ga", 0.0, 0.25, 0.183], ["Ga", 0.25, 0.0, 0.183], ["Ga", 0.0, 0.75, 0.183], ["Ga", 0.25, 0.5, 0.183], ["Ga", 0.5, 0.25, 0.183], ["Ga", 0.75, 0.0, 0.183], ["Ga", 0.5, 0.75, 0.183], ["Ga", 0.75, 0.5, 0.183], ["P", 0.125, 0.125, 0.1372], ["P", 0.375, 0.375, 0.1372], ["P", 0.125, 0.625, 0.1372], ["P", 0.375, 0.875, 0.1372], ["P", 0.625, 0.125, 0.1372], ["P", 0.875, 0.375, 0.1372], ["P", 0.625, 0.625, 0.1372], ["P", 0.875, 0.875, 0.1372], ["Ga", 0.0053, 0.9983, 0.0908], ["Ga", 0.2534, 0.248, 0.0872], ["Ga", 1.0, 0.5005, 0.0884], ["Ga", 0.2583, 0.7442, 0.0935], ["Ga", 0.4966, 0.005, 0.0906], ["Ga", 0.7552, 0.2467, 0.0913], ["Ga", 0.5066, 0.4902, 0.0917], ["Ga", 0.7605, 0.7436, 0.0922], ["P", 0.1192, 0.3685, 0.0399], ["P", 0.3908, 0.1349, 0.0367], ["P", 0.1436, 0.8748, 0.0488], ["P", 0.3816, 0.6158, 0.0475], ["P", 0.6417, 0.3792, 0.0442], ["P", 0.8787, 0.1212, 0.0433], ["P", 0.6278, 0.8682, 0.0522], ["P", 0.8834, 0.6342, 0.0399], ["Ga", 0.959, 0.2732, 0.9932], ["Ga", 0.2861, 0.9709, 0.001], ["Ga", 0.0335, 0.7539, 0.9989], ["Ga", 0.238, 0.5151, 0.0026], ["Ga", 0.56, 0.2439, 0.9907], ["Ga", 0.7363, 0.9956, 0.0059], ["Ga", 0.5226, 0.7333, 0.0064], ["Ga", 0.7589, 0.5056, 0.9924], ["O", 0.1874, 0.8502, 0.6961], ["O", 0.4613, 0.4085, 0.8704], ["Ga", 0.9705, 0.6781, 0.865], ["Hf", 0.246, 0.3966, 0.7128], ["Hf", 0.9734, 0.2688, 0.5403], ["O", 0.6284, 0.354, 0.674], ["Hf", 0.7057, 0.1552, 0.545], ["O", 0.0039, 0.9051, 0.8022], ["N", 0.6252, 0.6315, 0.9614], ["O", 0.5646, 0.3529, 0.9409], ["O", 0.5506, 0.2754, 0.8089], ["N", 0.4356, 0.9879, 0.6565], ["Ga", 0.4586, 0.7424, 0.5261], ["Hf", 0.847, 0.9867, 0.6176], ["O", 0.7484, 0.8212, 0.6265], ["N", 0.7502, 0.2256, 0.7466], ["O", 0.4116, 0.8542, 0.9845], ["N", 0.8153, 0.7551, 0.5259], ["Hf", 0.1295, 0.7879, 0.6326], ["N", 0.2581, 0.5225, 0.8377], ["Hf", 0.181, 0.8855, 0.8266], ["O", 0.6684, 0.9912, 0.8314], ["O", 0.5221, 0.7712, 0.5877], ["O", 0.4137, 0.3979, 0.7489], ["Hf", 0.3749, 0.6818, 0.8303], ["O", 0.5769, 0.8752, 0.9082], ["Hf", 0.702, 0.0278, 0.9049], ["O", 0.0805, 0.6547, 0.5734], ["O", 0.9727, 0.7683, 0.7344], ["O", 0.13, 0.0501, 0.858], ["Hf", 0.7201, 0.5898, 0.8305], ["N", 0.7227, 0.0697, 0.6636], ["Hf", 0.9077, 0.2789, 0.7211], ["Hf", 0.0811, 0.461, 0.8147], ["N", 0.071, 0.89, 0.5027], ["O", 0.2803, 0.3899, 0.4968], ["O", 0.2623, 0.2033, 0.6873], ["O", 0.7153, 0.7435, 0.7905], ["Hf", 0.8224, 0.8211, 0.6983], ["O", 0.6074, 0.5424, 0.6086], ["O", 0.7577, 0.4273, 0.865], ["Hf", 0.4054, 0.0045, 0.5774], ["O", 0.0068, 0.8763, 0.9585], ["O", 0.8808, 0.43, 0.6763], ["O", 0.6622, 0.2801, 0.5924], ["N", 0.1219, 0.7573, 0.8754], ["Hf", 0.9706, 0.5851, 0.7238], ["Hf", 0.5528, 0.8456, 0.6532], ["O", 0.0268, 0.5081, 0.8835], ["N", 0.367, 0.6848, 0.9051], ["O", 0.0006, 0.1842, 0.9373], ["O", 0.1106, 0.6267, 0.4788], ["O", 0.1099, 0.3736, 0.6642], ["O", 0.329, 0.1824, 0.8253], ["O", 0.2902, 0.0729, 0.5343], ["O", 0.8068, 0.28, 0.5059], ["O", 0.2964, 0.7232, 0.512], ["Hf", 0.3595, 0.0627, 0.7136], ["O", 0.1072, 0.1831, 0.5864], ["O", 0.5379, 0.1248, 0.8852], ["O", 0.0301, 0.2963, 0.8417], ["O", 0.3145, 0.4795, 0.9471], ["Hf", 0.0165, 0.5006, 0.6172], ["N", 0.8725, 0.0948, 0.5627], ["O", 0.4726, 0.9175, 0.5166], ["O", 0.2438, 0.7563, 0.7843], ["O", 0.0221, 0.4235, 0.5093], ["Hf", 0.1422, 0.1611, 0.8032], ["Hf", 0.2379, 0.28, 0.6209], ["O", 0.1354, 0.6322, 0.9715], ["O", 0.0016, 0.8835, 0.5907], ["O", 0.4936, 0.0156, 0.7623], ["Hf", 0.5681, 0.1758, 0.6419], ["O", 0.1667, 0.4265, 0.584], ["Hf", 0.6019, 0.3406, 0.743], ["O", 0.2635, 0.6691, 0.6446], ["N", 0.1716, 0.5612, 0.7303], ["N", 0.8059, 0.7236, 0.8735], ["N", 0.8666, 0.3941, 0.9612], ["O", 0.9602, 0.9438, 0.6714], ["N", 0.4782, 0.6883, 0.6819], ["N", 0.5922, 0.6457, 0.5015], ["O", 0.3985, 0.1885, 0.6047], ["O", 0.0141, 0.6485, 0.6601], ["O", 0.5547, 0.6168, 0.8562], ["Hf", 0.818, 0.8866, 0.8196], ["O", 0.63, 0.1209, 0.4832], ["Hf", 0.2936, 0.7018, 0.7201], ["Hf", 0.3923, 0.8649, 0.9161], ["O", 0.7674, 0.9049, 0.954], ["Hf", 0.7067, 0.6856, 0.5752], ["Hf", 0.048, 0.9502, 0.7364], ["O", 0.2416, 0.9773, 0.9395], ["Hf", 0.4231, 0.574, 0.6262], ["N", 0.2146, 0.0161, 0.7654], ["Ga", 0.9812, 0.7725, 0.5382], ["Hf", 0.6118, 0.2949, 0.8756], ["Hf", 0.1264, 0.0163, 0.553], ["Hf", 0.47, 0.0446, 0.8274], ["O", 0.0875, 0.154, 0.4928], ["O", 0.376, 0.566, 0.563], ["O", 0.9706, 0.4128, 0.7577], ["O", 0.5936, 0.0485, 0.584], ["Hf", 0.4816, 0.5315, 0.9212], ["O", 0.7714, 0.2037, 0.8914], ["O", 0.8783, 0.9798, 0.8786], ["O", 0.1979, 0.3307, 0.778], ["N", 0.6429, 0.855, 0.7133], ["O", 0.9077, 0.3564, 0.5942], ["O", 0.3523, 0.4207, 0.6539], ["Hf", 0.0426, 0.0074, 0.9174], ["Ga", 0.7065, 0.7593, 0.9262], ["Hf", 0.7431, 0.4234, 0.6264], ["O", 0.6585, 0.5061, 0.7689], ["O", 0.8303, 0.9588, 0.7512], ["Hf", 0.2166, 0.5362, 0.5296], ["O", 0.2392, 0.9144, 0.5956], ["N", 0.371, 0.8939, 0.8465], ["Hf", 0.9059, 0.3339, 0.8981], ["O", 0.7829, 0.6426, 0.7061], ["O", 0.8375, 0.5759, 0.5998], ["O", 0.4462, 0.6626, 0.7689], ["O", 0.5138, 0.1803, 0.7091], ["O", 0.0173, 0.1448, 0.7466], ["Hf", 0.1935, 0.5987, 0.9061], ["Hf", 0.6081, 0.675, 0.7356], ["Hf", 0.3701, 0.3613, 0.8138], ["O", 0.9488, 0.5985, 0.8065], ["O", 0.6482, 0.1082, 0.9692], ["Hf", 0.6715, 0.0509, 0.7311]]}, "structure_after_r2scan": {"lattice_angstrom": [[10.9, 0.0, 0.0], [0.0, 10.9, 0.0], [0.0, 0.0, 29.788]], "sites_fractional": [["Ga", 0.0154, 0.0111, 0.457], ["Ga", 0.2147, 0.2555, 0.4656], ["Ga", 0.0036, 0.5046, 0.4536], ["Ga", 0.1762, 0.7806, 0.4703], ["Ga", 0.5054, 0.0057, 0.4618], ["Ga", 0.7303, 0.2367, 0.4508], ["Ga", 0.5132, 0.5455, 0.4566], ["Ga", 0.7241, 0.7338, 0.4702], ["P", 0.1182, 0.3717, 0.4083], ["P", 0.3634, 0.1294, 0.4205], ["P", 0.1245, 0.8862, 0.4059], ["P", 0.3616, 0.6354, 0.4138], ["P", 0.6151, 0.3845, 0.4148], ["P", 0.8704, 0.1182, 0.4119], ["P", 0.6236, 0.8714, 0.4165], ["P", 0.8586, 0.6256, 0.4163], ["Ga", 0.9957, 0.2461, 0.3651], ["Ga", 0.2584, 0.0071, 0.3657], ["Ga", 0.9936, 0.7474, 0.3672], ["Ga", 0.2534, 0.5002, 0.3669], ["Ga", 0.4909, 0.2495, 0.3693], ["Ga", 0.7448, 0.9923, 0.3667], ["Ga", 0.4968, 0.7471, 0.3681], ["Ga", 0.7478, 0.5, 0.3663], ["P", 0.125, 0.125, 0.3202], ["P", 0.375, 0.375, 0.3202], ["P", 0.125, 0.625, 0.3202], ["P", 0.375, 0.875, 0.3202], ["P", 0.625, 0.125, 0.3202], ["P", 0.875, 0.375, 0.3202], ["P", 0.625, 0.625, 0.3202], ["P", 0.875, 0.875, 0.3202], ["Ga", 0.0, 0.0, 0.2744], ["Ga", 0.25, 0.25, 0.2744], ["Ga", 0.0, 0.5, 0.2744], ["Ga", 0.25, 0.75, 0.2744], ["Ga", 0.5, 0.0, 0.2744], ["Ga", 0.75, 0.25, 0.2744], ["Ga", 0.5, 0.5, 0.2744], ["Ga", 0.75, 0.75, 0.2744], ["P", 0.125, 0.375, 0.2287], ["P", 0.375, 0.125, 0.2287], ["P", 0.125, 0.875, 0.2287], ["P", 0.375, 0.625, 0.2287], ["P", 0.625, 0.375, 0.2287], ["P", 0.875, 0.125, 0.2287], ["P", 0.625, 0.875, 0.2287], ["P", 0.875, 0.625, 0.2287], ["Ga", 0.0, 0.25, 0.183], ["Ga", 0.25, 0.0, 0.183], ["Ga", 0.0, 0.75, 0.183], ["Ga", 0.25, 0.5, 0.183], ["Ga", 0.5, 0.25, 0.183], ["Ga", 0.75, 0.0, 0.183], ["Ga", 0.5, 0.75, 0.183], ["Ga", 0.75, 0.5, 0.183], ["P", 0.125, 0.125, 0.1372], ["P", 0.375, 0.375, 0.1372], ["P", 0.125, 0.625, 0.1372], ["P", 0.375, 0.875, 0.1372], ["P", 0.625, 0.125, 0.1372], ["P", 0.875, 0.375, 0.1372], ["P", 0.625, 0.625, 0.1372], ["P", 0.875, 0.875, 0.1372], ["Ga", 0.0024, 0.0007, 0.0907], ["Ga", 0.2512, 0.2491, 0.087], ["Ga", 0.9978, 0.5012, 0.0882], ["Ga", 0.2552, 0.7468, 0.0933], ["Ga", 0.4945, 0.006, 0.0905], ["Ga", 0.7526, 0.2489, 0.0909], ["Ga", 0.5035, 0.4929, 0.0916], ["Ga", 0.7575, 0.7457, 0.092], ["P", 0.1143, 0.3681, 0.0396], ["P", 0.3873, 0.1353, 0.0367], ["P", 0.1387, 0.8764, 0.0486], ["P", 0.3761, 0.6169, 0.0473], ["P", 0.6369, 0.3813, 0.044], ["P", 0.8739, 0.1223, 0.0428], ["P", 0.623, 0.8684, 0.0518], ["P", 0.8782, 0.6344, 0.0399], ["Ga", 0.9519, 0.2748, 0.9923], ["Ga", 0.2794, 0.973, 0.0006], ["Ga", 0.0261, 0.7558, 0.9992], ["Ga", 0.2305, 0.5171, 0.0023], ["Ga", 0.5531, 0.2469, 0.9905], ["Ga", 0.7293, 0.9979, 0.0053], ["Ga", 0.5156, 0.7347, 0.0055], ["Ga", 0.7509, 0.508, 0.9918], ["O", 0.1723, 0.8525, 0.6961], ["O", 0.4492, 0.4106, 0.87], ["Ga", 0.9577, 0.6822, 0.8646], ["Hf", 0.2294, 0.3971, 0.7131], ["Hf", 0.9607, 0.2718, 0.541], ["O", 0.6122, 0.3601, 0.674], ["Hf", 0.6912, 0.1614, 0.5447], ["O", 0.989, 0.9056, 0.802], ["N", 0.6164, 0.6326, 0.961], ["O", 0.5541, 0.3557, 0.9407], ["O", 0.5354, 0.2744, 0.8086], ["N", 0.4217, 0.9905, 0.6561], ["Ga", 0.448, 0.7498, 0.5242], ["Hf", 0.8316, 0.991, 0.6172], ["O", 0.7319, 0.8261, 0.6253], ["N", 0.7351, 0.2274, 0.7467], ["O", 0.4034, 0.8557, 0.984], ["N", 0.8034, 0.7584, 0.5255], ["Hf", 0.1167, 0.7904, 0.633], ["N", 0.2449, 0.5249, 0.8378], ["Hf", 0.1671, 0.8878, 0.8261], ["O", 0.6538, 0.9934, 0.8309], ["O", 0.5057, 0.7762, 0.5859], ["O", 0.398, 0.3999, 0.7491], ["Hf", 0.3616, 0.6855, 0.8299], ["O", 0.5648, 0.8759, 0.9076], ["Hf", 0.6903, 0.03, 0.9044], ["O", 0.0662, 0.6552, 0.5729], ["O", 0.956, 0.7704, 0.734], ["O", 0.1154, 0.0516, 0.8577], ["Hf", 0.7077, 0.5913, 0.8294], ["N", 0.7078, 0.0754, 0.6631], ["Hf", 0.8928, 0.2818, 0.7209], ["Hf", 0.0671, 0.4647, 0.8146], ["N", 0.0582, 0.8909, 0.5027], ["O", 0.2697, 0.3867, 0.4983], ["O", 0.2467, 0.204, 0.6876], ["O", 0.7005, 0.7461, 0.7897], ["Hf", 0.8074, 0.8226, 0.6971], ["O", 0.5918, 0.5477, 0.6083], ["O", 0.7439, 0.4293, 0.8649], ["Hf", 0.3909, 0.008, 0.5767], ["O", 0.9951, 0.8793, 0.9597], ["O", 0.8665, 0.4351, 0.6761], ["O", 0.6466, 0.2861, 0.5922], ["N", 0.1095, 0.7604, 0.8755], ["Hf", 0.9549, 0.5873, 0.7234], ["Hf", 0.5356, 0.8459, 0.6522], ["O", 0.0136, 0.5122, 0.8832], ["N", 0.3554, 0.6871, 0.9043], ["O", 0.9883, 0.184, 0.9369], ["O", 0.1035, 0.6261, 0.4779], ["O", 0.0932, 0.3736, 0.6646], ["O", 0.3136, 0.1841, 0.8252], ["O", 0.2753, 0.0758, 0.5336], ["O", 0.7956, 0.2851, 0.5063], ["O", 0.2858, 0.7243, 0.5128], ["Hf", 0.344, 0.0631, 0.7133], ["O", 0.0911, 0.1812, 0.5876], ["O", 0.5247, 0.1263, 0.8856], ["O", 0.0168, 0.2992, 0.8422], ["O", 0.3049, 0.4821, 0.9466], ["Hf", 0.9997, 0.5037, 0.6169], ["N", 0.8569, 0.0988, 0.5624], ["O", 0.4607, 0.9231, 0.5147], ["O", 0.2294, 0.7572, 0.7844], ["O", 0.0113, 0.4251, 0.5089], ["Hf", 0.1274, 0.1641, 0.8035], ["Hf", 0.2203, 0.2806, 0.6214], ["O", 0.1254, 0.6325, 0.972], ["O", 0.9866, 0.8856, 0.5911], ["O", 0.4781, 0.0186, 0.7619], ["Hf", 0.5529, 0.1811, 0.6414], ["O", 0.1467, 0.4241, 0.5838], ["Hf", 0.5862, 0.3421, 0.7426], ["O", 0.2491, 0.6708, 0.6445], ["N", 0.1556, 0.5626, 0.7303], ["N", 0.7929, 0.7276, 0.8723], ["N", 0.8576, 0.3953, 0.961], ["O", 0.9441, 0.9493, 0.6714], ["N", 0.4622, 0.6905, 0.6816], ["N", 0.582, 0.6496, 0.5015], ["O", 0.381, 0.1907, 0.6051], ["O", 0.999, 0.6526, 0.6597], ["O", 0.5435, 0.6182, 0.8561], ["Hf", 0.8029, 0.889, 0.8189], ["O", 0.6211, 0.1247, 0.4822], ["Hf", 0.2784, 0.7036, 0.7203], ["Hf", 0.3804, 0.8672, 0.9156], ["O", 0.7548, 0.9069, 0.9534], ["Hf", 0.691, 0.6888, 0.5738], ["Hf", 0.0301, 0.9537, 0.7365], ["O", 0.23, 0.9797, 0.9397], ["Hf", 0.4069, 0.5728, 0.626], ["N", 0.1976, 0.0172, 0.7653], ["Ga", 0.9684, 0.7748, 0.539], ["Hf", 0.5983, 0.296, 0.8751], ["Hf", 0.1126, 0.0171, 0.5532], ["Hf", 0.4562, 0.0485, 0.8272], ["O", 0.0742, 0.1553, 0.4931], ["O", 0.3588, 0.5592, 0.5637], ["O", 0.9556, 0.4148, 0.7577], ["O", 0.5774, 0.0556, 0.5827], ["Hf", 0.4716, 0.534, 0.9203], ["O", 0.758, 0.2055, 0.8909], ["O", 0.8651, 0.9819, 0.8783], ["O", 0.1832, 0.3341, 0.7787], ["N", 0.6279, 0.8566, 0.7119], ["O", 0.8915, 0.3601, 0.5942], ["O", 0.3353, 0.422, 0.6543], ["Hf", 0.03, 0.0081, 0.9172], ["Ga", 0.6946, 0.7614, 0.9251], ["Hf", 0.7271, 0.4285, 0.6262], ["O", 0.6443, 0.5074, 0.7685], ["O", 0.8147, 0.9612, 0.7504], ["Hf", 0.2025, 0.5335, 0.5296], ["O", 0.2256, 0.916, 0.5952], ["N", 0.3577, 0.8961, 0.846], ["Hf", 0.8915, 0.3356, 0.897], ["O", 0.7669, 0.6448, 0.7051], ["O", 0.8218, 0.5799, 0.5987], ["O", 0.4321, 0.6652, 0.7685], ["O", 0.4984, 0.1839, 0.7085], ["O", 0.0004, 0.1483, 0.7474], ["Hf", 0.182, 0.6, 0.9061], ["Hf", 0.5932, 0.6774, 0.735], ["Hf", 0.3561, 0.3633, 0.814], ["O", 0.9333, 0.601, 0.8061], ["O", 0.6421, 0.1122, 0.9693], ["Hf", 0.6562, 0.0535, 0.7305]]}, "definitions": "The barrier for holes is the channel's valence edge less the insulator's, and that for electrons is the insulator's conduction edge less the channel's. By our own rule, the glass's valence edge passes over one filled level for every 20 anions, which in oxides usually puts it 0.2 to 0.7 eV under the highest, and with nitrogen can put it further. Its conduction edge passes over up to as many empty levels that are spread over fewer than ten atoms.", "run_times": ["r²SCAN and HSE06 on the channel's crystal in our DFT code (8 atoms): 15 s on 16 vCPUs (AMD EPYC).", "melt, quench and vibrations of the glass with PET-MAD, 6 runs (108 atoms): 1,229 to 2,431 s each on 4 vCPUs (AMD EPYC, Intel Xeon).", "r²SCAN relaxation of the glass in our DFT code, 6 runs (108 atoms): 190 to 1,023 s each on 16 vCPUs (AMD EPYC, Intel Xeon).", "levels of the glass in our DFT code, once with HSE06 and twice with dielectric-dependent PBE0, 6 runs (108 atoms): 527 to 1,532 s each on 16 vCPUs (AMD EPYC, Intel Xeon).", "melt and quench of the insulator on the channel with PET-MAD, 10 runs (218 atoms): 523 to 1,389 s each on 16 vCPUs (AMD EPYC, Intel Xeon).", "r²SCAN relaxation of the stack in our DFT code, 10 runs (218 atoms): 159 to 808 s each on 16 vCPUs (Intel Xeon)."]}